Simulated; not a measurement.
{"formula": "C16H20Fe4MoN4O20", "space_group": "I-42m", "property": "magnetic ground state among collinear orders", "method": {"name": "r²SCAN+rVV10", "program": "dft", "known_error": "On insulators without a U in our tests, it told rightly whether a magnet has a net moment or is an antiferromagnet in 124 of 135, missed measured ordered moments by 0.4 μB on average, and gave an order to 9 of 22 that really have none. Its competing phases and elements may have used any of our builds. Put on one zero, their energies agreed within 0.13 meV per atom in nine of ten, but about one magnetic run in fifty ended in another state."}, "notes": ["The moments are spins alone, and a site's is that within a sphere whose radius is about 0.4 of its atom's shortest bond.", "A label such as O1 counts that element's sites, in the structure's order.", "Without a U, the gap in r²SCAN+rVV10 of a compound with moments on an open d shell can be several times too narrow."], "caution": "Some of these results are doubtful; see the notes after them.", "values": {"magnetic_order": "antiferromagnetic", "kind_of_order_is_decided_in_this_method": true, "net_moment_μB_per_formula_unit": 0.0, "site_moments_μB": {"Fe": [3.68, -3.68], "O1": [0.06, -0.06], "O2": [0.05, -0.05], "O3": [0.04, -0.04]}, "list_of_orders": [{"order": "the ground state's order (spins opposed in half of the Fe–Fe pairs at 5.28 Å, all at 5.37 Å and all at 7.04 Å)", "energy_meV_per_magnetic_atom": -4.5}, {"order": "spins opposed in half of the Fe–Fe pairs at 5.28 Å, all at 5.37 Å and 1/4 at 7.04 Å", "energy_meV_per_magnetic_atom": -4.4}, {"order": "spins opposed in half of the Fe–Fe pairs at 5.28 Å, all at 5.37 Å and half at 7.04 Å", "energy_meV_per_magnetic_atom": -4.3}, {"order": "spins opposed in all of the Fe–Fe pairs at 5.28 Å, none at 5.37 Å and half at 7.04 Å", "energy_meV_per_magnetic_atom": -0.7}, {"order": "parallel spins", "energy_meV_per_magnetic_atom": 0}]}, "structure": {"cell": {"a": 9.733, "c": 13.739}, "sites": [["N", "8i", 0.2513, 0.2513, 0.3395], ["H", "8i", 0.1761, 0.1761, 0.8267], ["H", "16j", 0.0765, 0.3584, 0.8903], ["H", "16j", 0.1211, 0.2783, 0.4631], ["Fe", "8i", 0.1945, 0.1945, 0.1866], ["Mo", "2a", 0, 0, 0], ["C", "16j", 0.0001, 0.2808, 0.6671], ["C", "16j", 0.1314, 0.3117, 0.3876], ["O", "8i", 0.1057, 0.1057, 0.074], ["O", "16j", 0.0075, 0.221, 0.2518], ["O", "16j", 0.1113, 0.3195, 0.6288]], "relaxed_in": "r²SCAN+rVV10", "starting_structure": "a measured one from the Crystallography Open Database"}, "ground_state": {"method": "r²SCAN+rVV10", "program": "dft", "energy_above_hull_meV_per_atom": 147}, "notes_on_the_results": {"notes": ["By their coarse meshes of k-points, the list's energies can be several meV off.", "With no atom moved, an order that alternates from cell to cell lies 20 meV per Fe lower than the order that the search found.", "Spins are opposed in half of the Fe–Fe pairs at 5.28 Å and in all at 5.36 Å. The spins form alternating (100) layers, 1.1 to 3.8 Å apart.", "This is the lowest state found from ten collinear starts. The list's distances and energies, per Fe, are from rougher runs with fewer k-points, on the structure relaxed from parallel spins. With the two compared states relaxed and with the full k-points, this state lies 6.1 meV per Fe below parallel spins. The list leaves out further states, from −0.4 up.", "In its magnetic order, a distortion strains the crystal by up to 0.3% and shifts atoms by up to 0.09 Å, which is averaged out in the structure that is given."]}}